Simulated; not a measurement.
{"formula": "MnRu5Ga6", "space_group": "Immm", "property": "orbital make-up of the electronic states", "method": {"name": "r²SCAN, with Löwdin's projections of the states", "program": "our DFT code", "known_error": "In our tests on 61 crystals, our DFT code and VASP agreed within 0.05 eV on a centre and 1 point on a share nine times in ten, but another choice of orbitals often changes a share by 10 to 60% of itself, and typically moves a centre by 0.1 eV, or by 0.3 for an early metal's d and 0.7 for a metal's p."}, "notes": ["Our DFT code projects the states on free atoms' orbitals, made orthogonal by Löwdin's method, and our own script averages over energy, so counts and shares are approximate.", "A shell's centre is the mean energy of the middle 80% of its filled states, over all its element's atoms, and its marks are the means around their 10% and 90% points. Its count includes its share of the bonds, so a formally empty shell has one too.", "Energies are from the Fermi level, and states are counted down to −12 eV, or −17 for Ga 4s and Ga 4p. A shell may have gaps between its marks, so its centre is a mean and needn't be a level. Weight in a distant band can pull a mark far out, and the centre too.", "Densities of states are of both spins, and are converged to about 5%, except beside narrow peaks and in dips. Those at the Fermi level are averaged over about 0.1 eV, so beside a steep edge they take in its tail.", "The rest of the states lies in shells that aren't named, such as most elements' outer s, or in no orbital, as between the atoms. Most metals' empty p shells aren't projected on, so their neighbours' counts and shares take in part of that weight.", "The remaining notes are on the crystal's structure and ground state.", "r²SCAN can give a metal moments that are too large, or that the real one lacks, and can choose the wrong order."], "values": {"filled_shells": {"Mn 3d": {"electrons_per_atom": 5.6, "centre_eV": -2.98, "lower_mark_eV": -4.7, "upper_mark_eV": -1.2}, "Ru 4d": {"electrons_per_atom": 7.5, "centre_eV": -2.2, "lower_mark_eV": -5.1, "upper_mark_eV": -0.6}, "Ga 4s": {"electrons_per_atom": 1.0, "centre_eV": -7.6, "lower_mark_eV": -9.8, "upper_mark_eV": -4.6}, "Ga 4p": {"electrons_per_atom": 2.1, "centre_eV": -4.13, "lower_mark_eV": -8.2, "upper_mark_eV": -1.3}}, "states_at_the_fermi_level_per_eV_per_atom": 0.27, "mean_states_per_eV_per_atom_in_ranges_from_the_fermi_level": {"−1.5 to 0 eV": 0.95, "−0.3 to 0 eV": 0.35, "0 to 0.3 eV": 0.26, "0 to 1.5 eV": 0.37}, "shares_at_the_fermi_level_percent": {"Ru 4d": 64, "Ga 4p": 19, "Mn 3d": 9, "Ga 4s": 2, "the rest": 7}, "states_at_the_fermi_level_per_eV_per_atom_of_its_element": {"Mn 3d": 0.28, "Ru 4d": 0.41, "Ga 4s": 0.009, "Ga 4p": 0.1}}, "structure": {"cell": {"a": 4.229, "b": 6.078, "c": 12.718}, "sites": [["Mn", "2a", 0, 0, 0], ["Ru", "2d", 0.5, 0, 0.5], ["Ru", "4i", 0, 0, 0.3304], ["Ru", "4j", 0.5, 0, 0.1507], ["Ga", "4h", 0, 0.2293, 0.5], ["Ga", "8l", 0, 0.2598, 0.1726]], "relaxed_in": "r²SCAN", "starting_structure": "a calculated one from the Alexandria database"}, "ground_state": {"method": "r²SCAN", "program": "our DFT code", "energy_above_hull_meV_per_atom": 11, "magnetic_order": "antiferromagnetic"}, "notes_on_the_results": {"notes": ["Within 1.5 eV of the Fermi level the density of states, per eV and atom and averaged over about 0.1 eV, is highest (1.35) at the lower end of that range. Within 1.5 eV of the Fermi level it is lowest (0.24) at +0.90 eV."]}, "run_times": {"this_property": ["Our DFT code, r²SCAN single point with density of states (24 atoms, 180 k-points, 1,210-point k-mesh for the density of states, spin-polarised): 2.9 min on 16 vCPUs (AMD EPYC)."]}}